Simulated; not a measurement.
{"formula": "V5Te8", "space_group": "P-3m1", "property": "band gap", "method": {"name": "HSE06, without phonons or spin–orbit coupling", "program": "dft", "known_error": "In our tests HSE06 left no gap in two magnets that are measured to have one of about 1 eV or more."}, "notes": ["The calculation keeps the crystal's symmetry, so it could miss a gap that needs orbitals or charges to order, or atoms to pair.", "The remaining notes are on the crystal's structure and ground state.", "r²SCAN+rVV10 can give a metal moments that are too large, or that the real one lacks, and can choose the wrong order.", "r²SCAN's large moments on V made several metals' volumes over 5% too large in our tests."], "caution": "The crystal's structure or ground state is in some doubt; see the notes after the results.", "values": {"band_gap_eV": 0.0}, "structure": {"cell": {"a": 7.76, "c": 6.268}, "sites": [["V", "1a", 0, 0, 0], ["V", "1b", 0, 0, 0.5], ["V", "3e", 0.5, 0, 0], ["Te", "2d", "1/3", "2/3", 0.2515], ["Te", "6i", 0.1682, 0.8318, 0.7461]], "relaxed_in": "r²SCAN+rVV10", "starting_structure": "a guess, made by putting other elements into another crystal's structure, and relaxing or resizing it with learned potentials"}, "ground_state": {"method": "r²SCAN+rVV10", "program": "dft", "energy_above_hull_meV_per_atom": 57, "band_gap_eV": 0.0, "band_gap_with_spin_orbit_eV": 0.0, "magnetic_order": "ferromagnetic"}, "notes_on_the_results": {"notes": ["Neither spin has a gap at the Fermi level in HSE06.", "The remaining notes are on the crystal's structure and ground state.", "The search of magnetic orders also led to another form, with space group C2/m and 25.16 Å³ per atom, which is 3 meV per atom lower.", "Another structure of this formula, one from the Materials Project in space group C2/m, lies 40 meV per atom below the crystal."]}, "run_times": {"this_property": ["HSE06 single point with band energies (13 atoms, 60 k-points, bands at 10 k-points, spin-polarised): 2.8 min on 16 vCPUs (AMD EPYC).", "HSE06 single point with band energies (13 atoms, 60 k-points, bands at 10 k-points, spin-polarised): 2.2 min on 32 vCPUs (AMD EPYC).", "PBEsol+U single point, 4 runs (13 atoms, 9 k-points, spin-polarised): 10 to 20 s each on 4 vCPUs (AMD EPYC), summing to 59 s.", "PBEsol+U search for the lowest filling of the orbitals (13 atoms, 9 k-points, spin-polarised, light settings): 2.0 min on 4 vCPUs (AMD EPYC).", "PBEsol+U single point, 2 runs (13 atoms, 9 k-points, spin-polarised): 34 to 53 s each on 4 vCPUs (AMD EPYC).", "Together these used 2.2 vCPU-hours."]}}